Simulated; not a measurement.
{"formula": "Tl2CdSnCl6", "space_group": "R-3", "property": "refractive index and optical absorption", "method": {"name": "r²SCAN+rVV10 by independent particles, moved to HSE06's gap, without excitons, local fields, phonons or spin–orbit coupling", "program": "dft", "known_error": "In our tests on 54 crystals with direct gaps over 1.2 eV, it missed the refractive index measured below the gap by 3% on average, while Abbe numbers were about a quarter too high, and absorption near the edge was often only half the measured."}, "notes": ["The onsets share the error of HSE06's gap. In our tests on 150 semiconductors to which it gave 1 to 4 eV, HSE06 missed the measured gap by 0.3 eV on average, and was up to about 1 eV too narrow in ionic ones.", "In our tests on five halides of Tl or Pb, HSE06's gap with the coupling was 0.4 to 1.0 eV narrower than the measured one.", "Coordinates of k are in the reciprocal axes of the conventional cell.", "The remaining notes are on the crystal's structure and ground state.", "Without spin–orbit coupling, the gap in r²SCAN+rVV10 of a halide of Tl or Pb is typically about 10% too narrow."], "caution": "The crystal's structure or ground state is in some doubt; see the notes after the results.", "structure": {"cell": {"a": 7.581, "c": 17.45}, "sites": [["Tl", "6c", 0, 0, 0.2373], ["Cd", "3a", 0, 0, 0], ["Sn", "3b", 0, 0, 0.5], ["Cl", "18f", 0.02, 0.4281, 0.7515]], "relaxed_in": "r²SCAN+rVV10", "starting_structure": "a calculated one from the Alexandria database"}, "values": {"refractive_index_at_long_wavelengths": 2.05, "electronic_permittivity": 4.22, "refractive_index_at_589_nm": 2.14, "refractive_index_at_589_nm_by_polarisation": {"across c": 2.17, "along c": 2.1}, "birefringence_at_long_wavelengths": 0.062, "birefringence_at_589_nm": 0.07, "abbe_number": 15, "onset_of_direct_absorption_at_1_per_μm_eV": 3.66, "onset_above_band_gap_eV": 0.55, "onset_of_direct_absorption_at_10_per_μm_eV": 3.67, "direct_absorption_at_589_nm_per_μm": 0, "efficiency_of_an_ideal_solar_cell_0.5_μm_thick_by_direct_absorption_percent": 0.6}, "ground_state": {"method": "r²SCAN+rVV10", "program": "dft", "energy_above_hull_meV_per_atom": 49, "magnetic_order": "none"}, "notes_on_the_results": {"notes": ["Every transition is moved up by 0.56 eV, which makes the least direct gap 3.66 eV, as in HSE06. The band gap in HSE06 is 3.11 eV, and without phonons nothing is absorbed between the two.", "The transition across r²SCAN+rVV10's least direct gap, at the zone-boundary point k = (0.5, 0, 0.5), is allowed: its Kane energy 2|p|²/m is 2.65 eV, as a mean over polarisations (3.6 across c and 0.83 along c).", "Up to 11 eV, the mean ε₂, smoothed by 0.1 eV, has peaks of 3.6 at 3.8 eV and 7.4 at 7.1 eV.", "Sunlight (AM1.5G) offers 1.3 mA/cm² above the band gap of 3.11 eV, of which a film 500 nm thick on a mirror, with no reflection at its front, absorbs 0.2 by direct transitions. With only the radiative loss of a perfect absorber with that gap, a film's efficiency would be 0.6%. With so indirect a gap a real film also absorbs with a phonon's help, as silicon does, and could be far more efficient.", "The remaining notes are on the crystal's structure and ground state.", "The crystal's relaxation moved far from the starting structure.", "The crystal's relaxation began in space group R3 with 10 atoms in the primitive cell, and ended within 0.03 Å of the higher symmetry of space group R-3."]}, "run_times": {"this_property": ["HSE06 single point with band energies (10 atoms, 50 k-points, bands at 3 k-points): 28 s on 16 vCPUs (Intel Xeon).", "r²SCAN+rVV10 single point with independent-particle optics (10 atoms, 4×4×4 k-mesh, 103 bands, k·p interpolation between the k-points): 30 s on 4 vCPUs (AMD EPYC).", "r²SCAN+rVV10 single point with independent-particle optics (10 atoms, 4×4×4 k-mesh, 1 k-point for the optics, 23 empty bands): 18 s on 4 vCPUs (AMD EPYC).", "Together these used 11 vCPU-minutes."]}}